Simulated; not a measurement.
{"formula": "SrFe2Al3", "space_group": "Cmcm", "property": "electric field gradients and quadrupole couplings", "method": {"name": "r²SCAN", "program": "dft", "known_error": "In our tests on 74 crystals, none a known magnet or with a U, 83 quadrupole couplings lay typically 10% from the measured ones, but small ones can be far off, and in four salts with nearly degenerate d orbitals Fe's Mössbauer splittings were mostly 1.6 to 3 times too large."}, "notes": ["The gradients are for atoms at rest. Vzz is the tensor's principal value of largest size. A coupling is the size of eQVzz/h, for the isotope's tabulated quadrupole moment Q (Stone, IAEA, INDC(NDS)-0833, 2021). A site's number counts its element's sites in the structure's order.", "The gradients are those of the magnetic state, whose order, uneven filling of the orbitals or slight distortion can give a site a gradient or an asymmetry that the structure's symmetry forbids. Where it makes a site's atoms differ, the largest is given. An NQR line leaves out the hyperfine field of that order, which would split it.", "The remaining notes are on the crystal's structure and ground state.", "r²SCAN puts the magnetic metals Cr, Fe and Co too low in energy beside many of their compounds, so one that has been made can seem unstable, most of all where that element is among its competing phases.", "r²SCAN can give a metal moments that are too large, or that the real one lacks, and can choose the wrong order."], "caution": "Some of these results are doubtful; see the notes after them.", "structure": {"cell": {"a": 10.476, "b": 8.371, "c": 5.1}, "sites": [["Sr", "4c", 0, 0.1613, 0.25], ["Fe", "8e", 0.2946, 0, 0], ["Al", "4c", 0, 0.5556, 0.25], ["Al", "8g", 0.2046, 0.7658, 0.25]], "relaxed_in": "r²SCAN", "starting_structure": "a guess, made by putting other elements into a known structure and scaling its cell"}, "values": {"sites": {"Sr": {"Vzz_1e21_V_per_m2": -6.55, "asymmetry": 0.33, "isotope": "87Sr", "quadrupole_coupling_size_MHz": 48.3, "highest_NQR_line_MHz": 7.98}, "Fe": {"Vzz_1e21_V_per_m2": -8.46, "asymmetry": 0.48}, "Al1": {"Vzz_1e21_V_per_m2": -3.09, "asymmetry": 0.77, "Vzz_axis": "along a", "isotope": "27Al", "quadrupole_coupling_size_MHz": 11.0, "highest_NQR_line_MHz": 3.01}, "Al2": {"Vzz_1e21_V_per_m2": -3.31, "asymmetry": 0.86, "Vzz_axis": "at 33° to its shortest bond (to Fe)", "isotope": "27Al", "quadrupole_coupling_size_MHz": 11.7, "highest_NQR_line_MHz": 3.18}}}, "ground_state": {"method": "r²SCAN", "program": "dft", "energy_above_hull_meV_per_atom": 53, "magnetic_order": "antiferromagnetic"}, "notes_on_the_results": {"notes": ["By Löwdin's projections, Al1's p orbital along the axis of Vzz holds 0.93 electrons, and the two across it 0.75 each on average; Al2's p orbital along the axis of Vzz holds 0.96 electrons, and the two across it 0.75 each on average. These counts move charge from anions to cations, so they compare only between sites with like neighbours, and to about 0.03 electron. In our tests such counts followed large changes of a gradient, but not always those of about 10%.", "At Sr and Fe, a coarser mesh of k-points may change the gradient by up to a quarter, or by 0.04 × 10²¹ V/m² where it is small.", "Where the asymmetry is near 1, Vzz's sign and axis say little."]}, "run_times": {"this_property": ["r²SCAN single point with electric field gradients, 2 runs (12 atoms, spin-polarised): 1.7 min (432 k-points) and 5.8 min (900 k-points) on 16 vCPUs (AMD EPYC).", "r²SCAN single point (12 atoms, 432 k-points, spin-polarised): 62 s on 16 vCPUs (AMD EPYC).", "Together these used 2.3 vCPU-hours."]}}